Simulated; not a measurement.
{"formula": "Y2Co4Ge3P", "space_group": "P4mm", "property": "magnetic ground state among collinear orders", "method": {"name": "r²SCAN", "program": "dft", "known_error": "On metals of V to Ni other than oxides and halides in our tests, it told rightly whether a magnet has a net moment or is an antiferromagnet in 82 of 96, made strong magnets' net moments 14% too large on average, and gave moments to 13 of 22 that have no magnetic order. Its competing phases and elements may have used any of our builds. Put on one zero, their energies agreed within 0.13 meV per atom in nine of ten, but about one magnetic run in fifty ended in another state."}, "notes": ["The moments are spins alone, and a site's is that within a sphere whose radius is about 0.4 of its atom's shortest bond.", "A label such as Co1 counts that element's sites, in the structure's order.", "The polarisation is averaged over about 0.1 eV.", "Moments that are too large can reverse the polarisation's sign, as they do in iron.", "r²SCAN puts the magnetic metals Cr, Fe and Co too low in energy beside many of their compounds, so one that has been made can seem unstable, most of all where that element is among its competing phases.", "In our tests r²SCAN made most magnetic metals' net moments too large, a few by over half. A weak moment can be several times too large, and even a large one may not be real."], "caution": "Some of these results are doubtful; see the notes after them.", "structure": {"cell": {"a": 3.925, "c": 9.815}, "sites": [["Y", "1a", 0, 0, 0], ["Y", "1b", 0.5, 0.5, 0.4883], ["Co", "2c", 0.5, 0, 0.2318], ["Co", "2c", 0.5, 0, 0.7467], ["Ge", "1a", 0, 0, 0.3596], ["Ge", "1a", 0, 0, 0.6215], ["Ge", "1b", 0.5, 0.5, 0.8709], ["P", "1b", 0.5, 0.5, 0.1289]], "relaxed_in": "r²SCAN", "starting_structure": "a calculated one, made by putting other elements into a structure from the Materials Project or the Crystallography Open Database and relaxing it with the learned potential PET-OMat"}, "values": {"magnetic_order": "ferromagnetic", "kind_of_order_is_decided_in_this_method": false, "net_moment_μB_per_formula_unit": 1.55, "magnetisation_T": 0.12, "site_moments_μB": {"Co1": 0.78, "Co2": 0.08}, "spin_polarisation_at_fermi_level_percent": 23, "list_of_orders": [{"order": "the ground state's order", "energy_meV_per_magnetic_atom": -0.3}, {"order": "parallel spins", "energy_meV_per_magnetic_atom": 0}, {"order": "spins opposed in 1/4 of the Co1–Co1 pairs at 2.78 Å and half of the other Co1–Co1 pairs at 3.92 Å", "energy_meV_per_magnetic_atom": 36}, {"order": "spins opposed in all of the Co1–Co1 pairs at 2.78 Å and none of the other Co1–Co1 pairs at 3.92 Å (0.3 μB on only half of the Co)", "energy_meV_per_magnetic_atom": 130}]}, "ground_state": {"method": "r²SCAN", "program": "dft", "energy_above_hull_meV_per_atom": 6}, "notes_on_the_results": {"notes": ["By their coarse meshes of k-points, the list's energies can be several meV off.", "The magnetic order is undecided, since the lowest states are too close to rank with confidence. One of them has opposed spins and no net moment, and the values are for another.", "This is the lowest state found from ten collinear starts. The list's distances and energies, per magnetic atom, are from rougher runs with fewer k-points, on the structure relaxed from parallel spins. With the full k-points, and relaxed only where that promised a gain, the best other state lies 0.5 meV per magnetic atom higher. The list leaves out further states, from +36 up. The atoms that count as magnetic here are half of the Co."]}}